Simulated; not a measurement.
{"formula": "MgTiO3", "space_group": "R-3", "property": "Seebeck coefficient against doping and temperature", "of": {"carriers": "holes"}, "method": {"name": "Boltzmann equation at a constant relaxation time, on HSE06's bands with spin–orbit coupling, as our own script fitted them to its levels and r²SCAN's", "program": "The DFT code and BoltzTraP2 26.3.1", "known_error": "In our only tests with gaps over 1 eV in r²SCAN, on three oxides and TiCoSb, whose gaps reach 2.2 eV, it fell short of all 14 measured coefficients, typically by a third."}, "notes": ["BoltzTraP2 interpolated the bands from 335 k-points that symmetry leaves distinct, and misses further points near the edges by about 1 meV.", "Each mass is that of one parabolic band with as many holes and the same conductivity or Seebeck coefficient.", "The values without an axis are for grains of all orientations side by side.", "While one sign of carrier conducts, the coefficient depends on how the relaxation time changes with energy, and not on its length. The second set of values has scattering in proportion to the density of states, which in doped crystals missed measurements by more, nearly always falling short, and sometimes had the wrong sign.", "Doping only moves the Fermi level in the static crystal's bands, which is crude at 10²¹ per cm³. Phonon drag and polarons are left out, and whether the crystal can be so doped or so heated isn't calculated.", "The remaining notes are on the crystal's structure and ground state.", "In a wide-gap oxide of Ti, V, Nb, Ta, Mo or W, the gap in r²SCAN is typically 0 to 15% below the measured edge of absorption, by our tests."], "caution": "Some of these results are doubtful; see the notes after them.", "values": {"net_doping_per_cm3": [1e+18, 1e+19, 1e+20, 1e+21], "seebeck_coefficient_microvolt_per_K": {"300 K": [805, 607, 409, 218], "600 K": [870, 672, 474, 276], "900 K": [899, 701, 502, 304]}, "seebeck_coefficient_with_scattering_by_density_of_states_microvolt_per_K": {"300 K": [744, 545, 349, 168], "600 K": [845, 647, 449, 256], "900 K": [890, 692, 494, 297]}, "seebeck_coefficient_by_axis_microvolt_per_K": {"a": {"300 K": [808, 610, 412, 222], "600 K": [875, 676, 478, 280], "900 K": [900, 702, 504, 305]}, "c": {"300 K": [797, 599, 401, 206], "600 K": [858, 660, 461, 264], "900 K": [896, 697, 499, 301]}}, "conductivity_over_relaxation_time_1e18_per_ohm_m_s": {"300 K": [0.0075, 0.075, 0.74, 7.1], "600 K": [0.0058, 0.058, 0.57, 5.6], "900 K": [0.0048, 0.048, 0.47, 4.6]}, "conductivity_over_relaxation_time_by_axis_1e18_per_ohm_m_s": {"a": {"300 K": [0.008, 0.08, 0.8, 7.6], "600 K": [0.0064, 0.064, 0.64, 6.3], "900 K": [0.0054, 0.054, 0.54, 5.3]}, "c": {"300 K": [0.0063, 0.063, 0.63, 6.0], "600 K": [0.0044, 0.044, 0.44, 4.2], "900 K": [0.0035, 0.035, 0.35, 3.4]}}, "fermi_level_below_the_valence_band_top_eV": {"300 K": [-0.18, -0.12, -0.06, 0.01], "600 K": [-0.42, -0.3, -0.18, -0.05], "900 K": [-0.67, -0.49, -0.31, -0.13]}, "conductivity_mass_in_electron_masses": {"300 K": [3.8, 3.8, 3.8, 4.0], "600 K": [4.9, 4.9, 4.9, 5.0], "900 K": [5.9, 5.9, 5.9, 6.1]}, "seebeck_mass_in_electron_masses": {"300 K": [11, 11, 11, 11], "600 K": [9.3, 9.3, 9.3, 9.1], "900 K": [7.7, 7.7, 7.7, 7.5]}, "highest_power_factor_over_relaxation_time_1e10_W_per_m_K2_s": {"300 K": 33, "600 K": 43, "900 K": 43}, "doping_at_that_power_factor_per_cm3": {"300 K": 1e+21, "600 K": 1e+21, "900 K": 1e+21}, "seebeck_coefficient_at_that_power_factor_microvolt_per_K": {"300 K": 218, "600 K": 276, "900 K": 304}, "gap_of_these_bands_eV": 5.29}, "structure": {"cell": {"a": 5.054, "c": 13.879}, "sites": [["Mg", "6c", 0, 0, 0.1454], ["Ti", "6c", 0, 0, 0.356], ["O", "18f", 0.0177, 0.3717, 0.92]], "relaxed_in": "r²SCAN", "starting_structure": "a measured one from the Crystallography Open Database"}, "ground_state": {"method": "r²SCAN", "program": "dft", "energy_above_hull_meV_per_atom": 0, "magnetic_order": "none"}, "notes_on_the_results": {"notes": ["The bands are r²SCAN's, corrected by a fit to HSE06's own levels at 50 k-points. Near the edges the fit misses a point that is left out of it by about 2 meV, on average.", "The bands have a gap of 5.30 eV, against a gap of 4.06 eV in r²SCAN with spin–orbit coupling.", "Within 0.3 eV of their top, the valence bands have maxima at Γ (one valley), at a point near k = (0.43, −0.4, 0.33) (6 valleys, 0.01 eV lower), at Γ (one valley, 0.02 eV lower), at Γ (one valley, 0.17 eV lower) and further off at other points. Here k is in the reciprocal axes of the conventional cell. Valleys with a barrier of under 15 meV between them count as one.", "The highest power factor is sought among the dopings of 10¹⁷ to 10²¹ per cm³ that give the coefficient the carriers' own sign, and leave the Fermi level within 0.5 eV of the gap. At 300, 600 and 900 K it is still rising at one of those limits."]}, "run_times": {"this_property": ["r²SCAN+SOC single point with band energies, 5 runs (10 atoms, 98 k-points): from 5 s (bands at 10 k-points) to 62 s (bands at 150 k-points) on 16 vCPUs, summing to 2.3 min.", "Gaussian-process model of a hybrid's correction to the bands, 3 runs: 2 to 4 s each on 4 vCPUs (AMD EPYC), summing to 10 s.", "HSE06+SOC single point with band energies, 2 runs (10 atoms, 50 k-points, light settings): 3.6 min (bands at 22 k-points) and 5.3 min (bands at 18 k-points) on 16 vCPUs (AMD EPYC).", "BoltzTraP2, band interpolation and Boltzmann transport (10 atoms, 13 bands, 335 irreducible k-points): 11 s on 4 vCPUs (AMD EPYC).", "BoltzTraP2, band interpolation and search for valleys (10 atoms, 13 bands, 335 irreducible k-points): 3 s on 4 vCPUs (AMD EPYC).", "Together these used 3.0 vCPU-hours."]}}